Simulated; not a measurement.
{"formula": "La2PdSn", "space_group": "Amm2", "property": "relaxed structure and formation energy", "method": {"name": "r²SCAN", "program": "dft", "known_error": "On alloys and other crystals with few anions or none in our tests, it missed measured formation enthalpies by 0.05 eV per atom and volumes by 1.5% on average. Its competing phases and elements may have used any of our builds. Put on one zero, their energies agreed within 0.13 meV per atom in nine of ten, but about one magnetic run in fifty ended in another state."}, "notes": ["A learned potential took the relaxation's first steps, and DFT finished it. No distortion of lower symmetry was looked for, except any that an order of spins or orbitals brings, so the crystal may be unstable against one.", "The values with spin–orbit coupling rest on a further run, with no atom moved. All the others leave it out.", "The hull is built from a list of measured and predicted phases of these elements, in the same method. Most of those were relaxed by a learned potential and then loosely by DFT, which in a few left the potential's cell as it was.", "In our tests the cohesive energies of 22 transition metals missed by 0.4 eV per atom on average, and a compound carries its elements' errors in proportion.", "The states at the Fermi level are averaged over about 0.1 eV.", "A label such as La1 counts that element's sites, in the structure's order.", "The formation energy is relative to double hcp La, fcc Pd (ferromagnetic in r²SCAN, unlike the real metal; the moments lower that metal by about 10 meV per Pd atom) and grey Sn.", "r²SCAN puts grey tin, the reference for Sn, about 0.1 eV per atom too far below white tin, the metal (against the real difference in Mehl et al., arXiv:2010.07168). So a metal's formation energy can be about 0.1 eV too high for each Sn atom, as our fit to measured intermetallics also finds, with a wide scatter. That changes its energy above the hull only where elemental Sn is a competing phase."], "values": {"formation_energy_eV_per_atom": -0.838, "energy_above_hull_meV_per_atom": 77, "cohesive_energy_eV_per_atom": 4.64, "band_gap_eV": 0.0, "states_at_fermi_level_per_eV_per_atom": 0.41, "unenhanced_sommerfeld_coefficient_mJ_per_K2_per_mol_of_atoms": 0.96, "density_g_per_cm3": 7.11, "volume_Å3_per_atom": 29.37, "magnetic_order": "none", "formation_energy_with_spin_orbit_eV_per_atom": -0.84, "band_gap_with_spin_orbit_eV": 0.0, "states_at_fermi_level_with_spin_orbit_per_eV_per_atom": 0.41, "dimensions_of_bonding": 3, "is_polar": true, "nearest_neighbours_Å": {"Pd–Sn": 2.95, "La–Pd": 3.22}, "neighbours": {"La1": "3 Pd (1 at 3.22 and 2 at 3.45 Å), 4 Sn at 3.26 Å and 6 La (2 at 4.00 and 4 at 4.09 Å)", "La2": "4 Pd at 3.22 Å, 3 Sn (2 at 3.32 and 1 at 3.39 Å) and 6 La (2 at 4.00 and 4 at 4.09 Å)", "Pd": "2 Sn at 2.95 Å and 7 La (5 at 3.22 and 2 at 3.45 Å)", "Sn": "2 Pd at 2.95 Å (101° apart) and 7 La (4 at 3.26, 2 at 3.32 and 1 at 3.39 Å)"}, "lowest_mixture_of_other_formulas": [{"formula": "La3PdSn2", "space_group": "Pnma", "share_of_atoms": 0.75, "formation_energy_eV_per_atom": -0.939, "structure_is_from": "Alexandria"}, {"formula": "LaPd", "space_group": "Cmcm", "share_of_atoms": 0.25, "formation_energy_eV_per_atom": -0.844, "structure_is_from": "the Materials Project"}], "energy_above_that_mixture_meV_per_atom": 77}, "structure": {"cell": {"a": 4.552, "b": 4.383, "c": 11.774}, "sites": [["La", "2a", 0, 0, 0], ["La", "2b", 0.5, 0, 0.2791], ["Pd", "2a", 0, 0, 0.7263], ["Sn", "2b", 0.5, 0, 0.5673]], "relaxed_in": "r²SCAN", "before_relaxation": {"source": "a calculated one from the Open Quantum Materials Database", "space_group": "Amm2", "cell": {"a": 4.653, "b": 4.218, "c": 11.707}, "sites": [["La", "2a", 0, 0, 0], ["La", "2b", 0.5, 0, 0.2829], ["Pd", "2a", 0, 0, 0.7241], ["Sn", "2b", 0.5, 0, 0.5668]]}}, "notes_on_the_results": {"notes": ["Another structure of this formula, one built by analogy with a form of Pm₂PdSn, in space group Fm-3m, lies 80 meV per atom above the crystal.", "No lower state came from starting with parallel spins."]}, "run_times": {"relaxation_and_ground_state": ["The learned potential PET-MAD, first guess at the structure, which DFT may not use (4 atoms): 20 s on 4 vCPUs (Intel Xeon).", "r²SCAN single point, 4 runs (4 atoms): from 12 s (270 k-points, light settings) to 24 s (270 k-points, spin-polarised, light settings) on 4 vCPUs (Intel Xeon), summing to 76 s.", "r²SCAN relaxation (4 atoms, 320 k-points, 6 steps): 43 s on 4 vCPUs (Intel Xeon).", "r²SCAN relaxation (4 atoms, 1,920 k-points, 4 steps): 19 s on 16 vCPUs (AMD EPYC).", "r²SCAN single point with band energies (4 atoms, 420 k-points, bands at 304 k-points): 51 s on 4 vCPUs (Intel Xeon).", "r²SCAN single point with density of states (4 atoms, 1,500 k-points): 16 s on 16 vCPUs (AMD EPYC).", "r²SCAN+SOC single point with density of states (4 atoms, 1,500 k-points): 57 s on 16 vCPUs (AMD EPYC).", "Together these used 37 vCPU-minutes."]}}